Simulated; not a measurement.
{"formula": "Mg8Ir", "space_group": "I4/mmm", "property": "relaxed structure and formation energy", "method": {"name": "r²SCAN", "program": "dft", "known_error": "On alloys and other crystals with few anions or none in our tests, it missed measured formation enthalpies by 0.05 eV per atom and volumes by 1.5% on average. Its competing phases and elements may have used any of our builds. Put on one zero, their energies agreed within 0.13 meV per atom in nine of ten, but about one magnetic run in fifty ended in another state."}, "notes": ["A learned potential took the relaxation's first steps, and DFT finished it. No distortion of lower symmetry was looked for, except any that an order of spins or orbitals brings, so the crystal may be unstable against one.", "The values with spin–orbit coupling rest on a further run, with no atom moved. All the others leave it out.", "The hull is built from a list of measured and predicted phases of these elements, in the same method. Most of those were relaxed by a learned potential and then loosely by DFT, which in a few left the potential's cell as it was.", "In our tests the cohesive energies of 22 transition metals missed by 0.4 eV per atom on average, and a compound carries its elements' errors in proportion.", "The states at the Fermi level are averaged over about 0.1 eV.", "A label such as Mg1 counts that element's sites, in the structure's order.", "The formation energy is relative to hcp Mg and fcc Ir.", "Our list of phases has no other structure of this formula, so none was compared."], "structure": {"cell": {"a": 9.539, "c": 3.946}, "sites": [["Mg", "8h", 0.3494, 0.3494, 0], ["Mg", "8i", 0.3232, 0, 0], ["Ir", "2a", 0, 0, 0]], "relaxed_in": "r²SCAN", "before_relaxation": {"source": "a calculated one from the Alexandria database", "space_group": "I4/mmm", "cell": {"a": 9.912, "c": 3.737}, "sites": [["Mg", "8h", 0.351, 0.351, 0], ["Mg", "8i", 0.3265, 0, 0], ["Ir", "2a", 0, 0, 0]]}}, "values": {"formation_energy_eV_per_atom": -0.094, "energy_above_hull_meV_per_atom": 91, "cohesive_energy_eV_per_atom": 2.41, "band_gap_eV": 0.0, "states_at_fermi_level_per_eV_per_atom": 0.33, "unenhanced_sommerfeld_coefficient_mJ_per_K2_per_mol_of_atoms": 0.77, "density_g_per_cm3": 3.58, "volume_Å3_per_atom": 19.94, "magnetic_order": "none", "formation_energy_with_spin_orbit_eV_per_atom": -0.088, "band_gap_with_spin_orbit_eV": 0.0, "states_at_fermi_level_with_spin_orbit_per_eV_per_atom": 0.33, "dimensions_of_bonding": 3, "is_polar": false, "nearest_neighbours_Å": {"Mg–Ir": 2.83, "Mg–Mg": 2.87}, "neighbours": {"Mg1": "2 Ir at 2.83 Å and 10 Mg (6 at 2.87 to 2.94 and 4 at 3.33 to 3.34 Å) [cuboctahedron]", "Mg2": "11 Mg at 2.94 to 3.37 Å and 1 Ir at 3.08 Å [cuboctahedron]", "Ir": "12 Mg (8 at 2.83 and 4 at 3.08 Å) [cuboctahedron]"}, "shortest_distances_of_other_pairs_Å": {"Ir–Ir": 3.95}, "lowest_mixture_of_other_formulas": [{"formula": "Mg29Ir4", "space_group": "F-43m", "share_of_atoms": 0.917, "formation_energy_eV_per_atom": -0.203, "structure_is_from": "the Materials Project"}, {"formula": "Mg", "share_of_atoms": 0.083}], "energy_above_that_mixture_meV_per_atom": 91}, "notes_on_the_results": {"notes": ["No lower state came from starting with parallel or opposed spins."]}, "run_times": {"relaxation_and_ground_state": ["The learned potential PET-MAD, first guess at the structure, which DFT may not use (9 atoms): 9 s on 4 vCPUs (AMD EPYC).", "r²SCAN single point, 7 runs: from 5 s (9 atoms, 180 k-points, light settings) to 14 s (18 atoms, 90 k-points, spin-polarised, light settings) on 4 vCPUs (AMD EPYC), summing to 64 s.", "r²SCAN single point, 2 runs (18 atoms, 96 k-points, spin-polarised, light settings): 9 to 11 s each on 16 vCPUs.", "r²SCAN relaxation, 2 runs (9 atoms): 13 s (648 k-points, 7 steps) and 16 s (320 k-points, 9 steps) on 16 vCPUs.", "r²SCAN single point with band energies (9 atoms, 320 k-points, bands at 145 k-points): 6 s on 16 vCPUs (AMD EPYC).", "r²SCAN single point with density of states (9 atoms, 162 k-points, 1,296-point k-mesh for the density of states): 13 s on 4 vCPUs (AMD EPYC).", "r²SCAN+SOC single point with density of states (9 atoms, 162 k-points, 1,296-point k-mesh for the density of states): 17 s on 16 vCPUs (AMD EPYC).", "Together these used 25 vCPU-minutes."]}}